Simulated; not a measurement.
{"formula": "K6H3ClF2", "space_group": "C2/m", "property": "spin–orbit splittings at the band edges", "method": {"name": "r²SCAN with spin–orbit coupling", "program": "dft", "known_error": "In our tests on 11 semiconductors with no atom heavier than tellurium, r²SCAN's split-off energies were typically 5% under the measured ones (in Carrier and Wei, arXiv:cond-mat/0403409), while its gaps are usually too narrow, and its spin splittings have had only one test against measurement (Sakano et al., arXiv:1205.3005)."}, "notes": ["The bands, and so the gap, were made self-consistent with spin–orbit coupling, with no atom moved.", "The crystal has an inversion, which with time reversal keeps every level twofold, so no band's spins are split.", "Coordinates of k are in the reciprocal axes of the conventional cell.", "The remaining notes are on the crystal's structure and ground state.", "The gap in r²SCAN is typically 20 to 30% too narrow, by our tests."], "values": {"r²SCAN_gap_without_the_coupling_eV": 3.99, "r²SCAN_gap_with_the_coupling_eV": 3.99, "valence_top_at": "near k = (0.83, 0.39, 0.08)", "conduction_bottom_at": "zone-boundary point k = (1, 0, −0.5)", "valence_spin_splitting_meV": 0, "valence_spin_splitting_coefficient_α_eV_Å": 0, "conduction_spin_splitting_meV": 0, "conduction_spin_splitting_coefficient_α_eV_Å": 0}, "structure": {"cell": {"a": 17.486, "b": 3.997, "c": 8.061, "beta": 103.18}, "sites": [["K", "4i", 0.1712, 0, 0.0727], ["K", "4i", 0.1749, 0, 0.6033], ["K", "4i", 0.4957, 0, 0.2222], ["H", "2a", 0, 0, 0], ["H", "4i", 0.333, 0, 0.6754], ["Cl", "2c", 0, 0, 0.5], ["F", "4i", 0.3298, 0, 0.1577]], "relaxed_in": "r²SCAN", "starting_structure": "a calculated one from the Alexandria database"}, "ground_state": {"method": "r²SCAN", "program": "dft", "energy_above_hull_meV_per_atom": 31, "magnetic_order": "none"}, "notes_on_the_results": {"notes": ["Without the coupling, neither edge is a threefold level that lies clear of the other bands, so no split-off energy is given."]}, "run_times": {"this_property": ["r²SCAN+SOC single point with band energies (12 atoms, 36 k-points, with a search for the band edges over many further k-points): 16 s on 16 vCPUs (Intel Xeon)."]}}